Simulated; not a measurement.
{"formula": "Fe2Pd5", "space_group": "C2/c", "property": "magnetic moments under pressure", "method": {"name": "r²SCAN, from cells of slightly less and more volume with the shape and atoms relaxed, at 0 K", "program": "dft", "known_error": "In our tests of r²SCAN on three strongly magnetic metals, the net moment's fall with pressure was within 12% of the measured one in two of them, but three times too small in YFe₂, and in 29 crystals whose d ln m/d ln V was 1 or more, another meta-GGA found no magnetic order in half, and typically differed by a factor of two in the rest."}, "notes": ["The remaining notes are on the crystal's structure and ground state.", "r²SCAN puts the magnetic metals Cr, Fe and Co too low in energy beside many of their compounds, so one that has been made can seem unstable, most of all where that element is among its competing phases.", "r²SCAN can give a metal moments that are too large, or that the real one lacks, and can choose the wrong order."], "values": {"log_moment_slope_with_log_volume": 0.14, "hydrostatic_bulk_modulus_GPa": 174}, "structure": {"cell": {"a": 12.267, "b": 4.648, "c": 7.09, "beta": 94.59}, "sites": [["Fe", "8f", 0.0794, 0.1874, 0.1049], ["Pd", "4e", 0, 0.7112, 0.25], ["Pd", "8f", 0.1295, 0.3166, 0.4569], ["Pd", "8f", 0.2152, 0.1709, 0.8218]], "relaxed_in": "r²SCAN", "starting_structure": "a calculated one from the Alexandria database"}, "ground_state": {"method": "r²SCAN", "program": "dft", "energy_above_hull_meV_per_atom": 31, "magnetic_order": "ferromagnetic"}, "notes_on_the_results": {"notes": ["With 2% less and more volume (steps of 0.02 in ln V), and the shape and atoms relaxed, in the same magnetic order, the pressure changes by +3.66 and −3.29 GPa, which is a bulk modulus of 174 GPa. Each 1% of volume changes a by 0.37%, b by 0.28% and c by 0.35%, and the angles too.", "The integral of the spin density's size, which is 1.29 μB per atom, changes by −0.29% when squeezed and by +0.26% when stretched, so d ln m/d ln V is 0.14. The net moment changes by −0.019 and +0.017 μB per formula unit."]}, "run_times": {"this_property": ["r²SCAN relaxation in a fixed cell, 7 runs (14 atoms, 480 k-points, spin-polarised): from 35 s (2 steps) to 2.9 min (4 steps) on 16 vCPUs, summing to 12 min."]}}